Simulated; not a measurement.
{"material": "amorphous Zn₀.₉Al₀.₁O₁.₀₅ on GaN", "family": "amorphous insulators on GaN and silicon carbide", "design": {"channel": "GaN", "host": "Zn", "guest": "Al", "share": 0.1, "nitrogen": 0}, "what": "one periodic stack of amorphous Zn₀.₉Al₀.₁O₁.₀₅ and GaN(0001), with two interfaces", "formula": "Al8Ga120Zn67H18N120O88", "method": "Quenched from the melt with the learned potential PET-MAD, and partly relaxed in r²SCAN with the channel's inner planes held. The barriers use this stack's line-up, HSE06 edges for the channel, and dielectric-dependent PBE0 edges for the vibrating glass. The channel is two mirrored halves, whose backs are capped with hydrogen and face each other across a gap.", "check_against_measurements": {"summary": "Barriers for holes were compared with 18 photoemission values from three groups, mostly of simple oxides on GaN. A change of insulator within one group's values was 0.63 eV off, against 1.03 eV for predicting no change, but among the metal oxides alone it was hardly better than predicting no change. Barriers for electrons failed the same check (1.6 eV off, no better than no change), and oxynitrides, the interface's own dipole and the other properties are unchecked.", "properties": {"barrier for holes": {"bar": "missed, with an error in a change of 0.63 eV, where 0.5 was allowed and predicting no change gives 1.03", "least_change_taken_as_resolved": "0.65 eV"}}, "failed": {"barrier for electrons": "an error in a change of 1.63 eV, against a bar of 0.50 and 1.60 for predicting no change"}}, "known_limit": "Against 12 measured cases on GaN and SiC, ten of this method's conduction edges were within about 0.8 eV, as often high as low. MgO's was about 3 eV too low, and that of an oxide of Al and Ti 1.5 eV too high. So a change in the barrier for electrons between insulators was no better than predicting none.", "caveats": ["By our own rule, a cell is partly crystallised if its cations' strongest Bragg peak is over half a perfect crystal's. Glassy ones have 0.15 to 0.4 of it, and some lie between.", "The hybrid's gaps of these glasses can miss those of real films by about 2 eV either way. Silica's is 9.9 eV against a measured 8.9 (Afanas'ev and Stesmans, 2000), and MgO's barriers on GaN are 2.3 eV for holes and 0.1 for electrons, against a measured 1.2 and 2.8 (Supardan and colleagues, 2019)."], "against_photoemission": "This very pair wasn't compared. In the check's ZnO on GaN, the barrier for holes is 0.71 eV below one group's measured value. This design may miss by another amount.", "quench_ps": 14.4, "partly_crystallised": false, "strongest_bragg_peak_of_the_cations": 0.319, "barriers_ev": {"electrons": -0.886, "holes": 1.073}, "r2scan_gap_at_one_k_point_ev": 1.467, "largest_force_left_ev_angstrom": 0.052, "structure_from_learned_potential": {"lattice_angstrom": [[9.567, 5.524, 0.0], [-9.567, 5.524, 0.0], [0.0, 0.0, 51.317]], "sites_fractional": [["Ga", 0.0004, 0.5007, 0.5456], ["Ga", 0.1713, 0.8385, 0.5465], ["Ga", 0.9992, 0.0003, 0.546], ["Ga", 0.1686, 0.3308, 0.5455], ["Ga", 0.3328, 0.6644, 0.5466], ["Ga", 0.339, 0.1701, 0.5467], ["Ga", 0.5009, 0.5011, 0.5468], ["Ga", 0.6645, 0.8357, 0.5478], ["Ga", 0.5018, 0.9994, 0.5476], ["Ga", 0.6686, 0.3366, 0.5466], ["Ga", 0.8376, 0.6707, 0.5462], ["Ga", 0.832, 0.1681, 0.5463], ["N", 0.168, 0.6693, 0.5343], ["N", 0.338, 0.0029, 0.5344], ["N", 0.1693, 0.1646, 0.5339], ["N", 0.3342, 0.4996, 0.5338], ["N", 0.4985, 0.8323, 0.5343], ["N", 0.5027, 0.3363, 0.5339], ["N", 0.6687, 0.6706, 0.5351], ["N", 0.8316, 0.0006, 0.5344], ["N", 0.6657, 0.168, 0.5343], ["N", 0.8343, 0.5022, 0.5338], ["N", 0.0037, 0.8357, 0.5339], ["N", 0.0007, 0.3327, 0.5341], ["Ga", 0.1672, 0.6673, 0.4962], ["Ga", 0.3343, 0.0005, 0.4964], ["Ga", 0.1672, 0.1661, 0.496], ["Ga", 0.3337, 0.5002, 0.496], ["Ga", 0.5, 0.8334, 0.4964], ["Ga", 0.5003, 0.3337, 0.4961], ["Ga", 0.6668, 0.6675, 0.4966], ["Ga", 0.8327, 0.9997, 0.4963], ["Ga", 0.6662, 0.1667, 0.4963], ["Ga", 0.8332, 0.5002, 0.496], ["Ga", 0.0007, 0.8336, 0.496], ["Ga", 0.9999, 0.333, 0.496], ["N", 0.0, 0.5, 0.4837], ["N", 0.1667, 0.8333, 0.4837], ["N", 0.0, 0.0, 0.4837], ["N", 0.1667, 0.3333, 0.4837], ["N", 0.3333, 0.6667, 0.4837], ["N", 0.3333, 0.1667, 0.4837], ["N", 0.5, 0.5, 0.4837], ["N", 0.6667, 0.8333, 0.4837], ["N", 0.5, 0.0, 0.4837], ["N", 0.6667, 0.3333, 0.4837], ["N", 0.8333, 0.6667, 0.4837], ["N", 0.8333, 0.1667, 0.4837], ["Ga", 0.0, 0.5, 0.4455], ["Ga", 0.1667, 0.8333, 0.4455], ["Ga", 0.0, 0.0, 0.4455], ["Ga", 0.1667, 0.3333, 0.4455], ["Ga", 0.3333, 0.6667, 0.4455], ["Ga", 0.3333, 0.1667, 0.4455], ["Ga", 0.5, 0.5, 0.4455], ["Ga", 0.6667, 0.8333, 0.4455], ["Ga", 0.5, 0.0, 0.4455], ["Ga", 0.6667, 0.3333, 0.4455], ["Ga", 0.8333, 0.6667, 0.4455], ["Ga", 0.8333, 0.1667, 0.4455], ["N", 0.1667, 0.6667, 0.4331], ["N", 0.3333, 1.0, 0.4331], ["N", 0.1667, 0.1667, 0.4331], ["N", 0.3333, 0.5, 0.4331], ["N", 0.5, 0.8333, 0.4331], ["N", 0.5, 0.3333, 0.4331], ["N", 0.6667, 0.6667, 0.4331], ["N", 0.8333, 1.0, 0.4331], ["N", 0.6667, 0.1667, 0.4331], ["N", 0.8333, 0.5, 0.4331], ["N", 0.0, 0.8333, 0.4331], ["N", 1.0, 0.3333, 0.4331], ["Ga", 0.1667, 0.6667, 0.3949], ["Ga", 0.3333, 1.0, 0.3949], ["Ga", 0.1667, 0.1667, 0.3949], ["Ga", 0.3333, 0.5, 0.3949], ["Ga", 0.5, 0.8333, 0.3949], ["Ga", 0.5, 0.3333, 0.3949], ["Ga", 0.6667, 0.6667, 0.3949], ["Ga", 0.8333, 1.0, 0.3949], ["Ga", 0.6667, 0.1667, 0.3949], ["Ga", 0.8333, 0.5, 0.3949], ["Ga", 0.0, 0.8333, 0.3949], ["Ga", 1.0, 0.3333, 0.3949], ["N", 0.0, 0.5, 0.3824], ["N", 0.1667, 0.8333, 0.3824], ["N", 0.0, 0.0, 0.3824], ["N", 0.1667, 0.3333, 0.3824], ["N", 0.3333, 0.6667, 0.3824], ["N", 0.3333, 0.1667, 0.3824], ["N", 0.5, 0.5, 0.3824], ["N", 0.6667, 0.8333, 0.3824], ["N", 0.5, 0.0, 0.3824], ["N", 0.6667, 0.3333, 0.3824], ["N", 0.8333, 0.6667, 0.3824], ["N", 0.8333, 0.1667, 0.3824], ["Ga", 0.0, 0.5, 0.3443], ["Ga", 0.1667, 0.8333, 0.3443], ["Ga", 0.0, 0.0, 0.3443], ["Ga", 0.1667, 0.3333, 0.3443], ["Ga", 0.3333, 0.6667, 0.3443], ["Ga", 0.3333, 0.1667, 0.3443], ["Ga", 0.5, 0.5, 0.3443], ["Ga", 0.6667, 0.8333, 0.3443], ["Ga", 0.5, 0.0, 0.3443], ["Ga", 0.6667, 0.3333, 0.3443], ["Ga", 0.8333, 0.6667, 0.3443], ["Ga", 0.8333, 0.1667, 0.3443], ["N", 0.1667, 0.6667, 0.3318], ["N", 0.3333, 1.0, 0.3318], ["N", 0.1667, 0.1667, 0.3318], ["N", 0.3333, 0.5, 0.3318], ["N", 0.5, 0.8333, 0.3318], ["N", 0.5, 0.3333, 0.3318], ["N", 0.6667, 0.6667, 0.3318], ["N", 0.8333, 1.0, 0.3318], ["N", 0.6667, 0.1667, 0.3318], ["N", 0.8333, 0.5, 0.3318], ["N", 0.0, 0.8333, 0.3318], ["N", 1.0, 0.3333, 0.3318], ["H", 0.3333, 1.0, 0.312], ["H", 0.1667, 0.1667, 0.312], ["H", 0.3333, 0.5, 0.312], ["H", 0.5, 0.8333, 0.312], ["H", 0.6667, 0.6667, 0.312], ["H", 0.6667, 0.1667, 0.312], ["H", 0.8333, 0.5, 0.312], ["H", 0.0, 0.8333, 0.312], ["H", 1.0, 0.3333, 0.312], ["Ga", 0.9993, 0.4997, 0.9979], ["Ga", 0.1668, 0.8344, 0.9977], ["Ga", 1.0, 0.0003, 0.9994], ["Ga", 0.1657, 0.3356, 0.9994], ["Ga", 0.3331, 0.6668, 0.0004], ["Ga", 0.3324, 0.1669, 0.999], ["Ga", 0.5003, 0.4991, 0.0023], ["Ga", 0.6675, 0.8358, 0.001], ["Ga", 0.4997, 0.001, 0.0004], ["Ga", 0.6665, 0.3317, 0.9994], ["Ga", 0.8369, 0.6652, 0.9989], ["Ga", 0.8318, 0.1663, 0.9993], ["N", 0.1644, 0.6669, 0.0118], ["N", 0.3319, 0.0009, 0.0116], ["N", 0.1667, 0.169, 0.0121], ["N", 0.3327, 0.4998, 0.013], ["N", 0.5005, 0.8344, 0.0129], ["N", 0.5001, 0.3306, 0.0125], ["N", 0.6693, 0.6679, 0.0123], ["N", 0.8342, 0.0016, 0.0125], ["N", 0.6669, 0.1668, 0.0129], ["N", 0.8331, 0.4981, 0.0119], ["N", 0.0004, 0.8328, 0.0118], ["N", 0.9991, 0.3335, 0.0114], ["Ga", 0.1658, 0.6669, 0.0498], ["Ga", 0.3327, 0.9998, 0.05], ["Ga", 0.1668, 0.1671, 0.0501], ["Ga", 0.3327, 0.5, 0.0508], ["Ga", 0.5, 0.8335, 0.0507], ["Ga", 0.5001, 0.332, 0.0505], ["Ga", 0.6679, 0.6672, 0.0505], ["Ga", 0.834, 0.0007, 0.0504], ["Ga", 0.6669, 0.1668, 0.0505], ["Ga", 0.8336, 0.4997, 0.05], ["Ga", 0.0004, 0.8332, 0.0499], ["Ga", 0.9999, 0.3337, 0.0499], ["N", 0.0, 0.5, 0.0631], ["N", 0.1667, 0.8333, 0.0631], ["N", 0.0, 0.0, 0.0631], ["N", 0.1667, 0.3333, 0.0631], ["N", 0.3333, 0.6667, 0.0631], ["N", 0.3333, 0.1667, 0.0631], ["N", 0.5, 0.5, 0.0631], ["N", 0.6667, 0.8333, 0.0631], ["N", 0.5, 0.0, 0.0631], ["N", 0.6667, 0.3333, 0.0631], ["N", 0.8333, 0.6667, 0.0631], ["N", 0.8333, 0.1667, 0.0631], ["Ga", 0.0, 0.5, 0.1012], ["Ga", 0.1667, 0.8333, 0.1012], ["Ga", 0.0, 0.0, 0.1012], ["Ga", 0.1667, 0.3333, 0.1012], ["Ga", 0.3333, 0.6667, 0.1012], ["Ga", 0.3333, 0.1667, 0.1012], ["Ga", 0.5, 0.5, 0.1012], ["Ga", 0.6667, 0.8333, 0.1012], ["Ga", 0.5, 0.0, 0.1012], ["Ga", 0.6667, 0.3333, 0.1012], ["Ga", 0.8333, 0.6667, 0.1012], ["Ga", 0.8333, 0.1667, 0.1012], ["N", 0.1667, 0.6667, 0.1137], ["N", 0.3333, 1.0, 0.1137], ["N", 0.1667, 0.1667, 0.1137], ["N", 0.3333, 0.5, 0.1137], ["N", 0.5, 0.8333, 0.1137], ["N", 0.5, 0.3333, 0.1137], ["N", 0.6667, 0.6667, 0.1137], ["N", 0.8333, 1.0, 0.1137], ["N", 0.6667, 0.1667, 0.1137], ["N", 0.8333, 0.5, 0.1137], ["N", 0.0, 0.8333, 0.1137], ["N", 1.0, 0.3333, 0.1137], ["Ga", 0.1667, 0.6667, 0.1518], ["Ga", 0.3333, 1.0, 0.1518], ["Ga", 0.1667, 0.1667, 0.1518], ["Ga", 0.3333, 0.5, 0.1518], ["Ga", 0.5, 0.8333, 0.1518], ["Ga", 0.5, 0.3333, 0.1518], ["Ga", 0.6667, 0.6667, 0.1518], ["Ga", 0.8333, 1.0, 0.1518], ["Ga", 0.6667, 0.1667, 0.1518], ["Ga", 0.8333, 0.5, 0.1518], ["Ga", 0.0, 0.8333, 0.1518], ["Ga", 1.0, 0.3333, 0.1518], ["N", 0.0, 0.5, 0.1643], ["N", 0.1667, 0.8333, 0.1643], ["N", 0.0, 0.0, 0.1643], ["N", 0.1667, 0.3333, 0.1643], ["N", 0.3333, 0.6667, 0.1643], ["N", 0.3333, 0.1667, 0.1643], ["N", 0.5, 0.5, 0.1643], ["N", 0.6667, 0.8333, 0.1643], ["N", 0.5, 0.0, 0.1643], ["N", 0.6667, 0.3333, 0.1643], ["N", 0.8333, 0.6667, 0.1643], ["N", 0.8333, 0.1667, 0.1643], ["Ga", 0.0, 0.5, 0.2024], ["Ga", 0.1667, 0.8333, 0.2024], ["Ga", 0.0, 0.0, 0.2024], ["Ga", 0.1667, 0.3333, 0.2024], ["Ga", 0.3333, 0.6667, 0.2024], ["Ga", 0.3333, 0.1667, 0.2024], ["Ga", 0.5, 0.5, 0.2024], ["Ga", 0.6667, 0.8333, 0.2024], ["Ga", 0.5, 0.0, 0.2024], ["Ga", 0.6667, 0.3333, 0.2024], ["Ga", 0.8333, 0.6667, 0.2024], ["Ga", 0.8333, 0.1667, 0.2024], ["N", 0.1667, 0.6667, 0.2149], ["N", 0.3333, 1.0, 0.2149], ["N", 0.1667, 0.1667, 0.2149], ["N", 0.3333, 0.5, 0.2149], ["N", 0.5, 0.8333, 0.2149], ["N", 0.5, 0.3333, 0.2149], ["N", 0.6667, 0.6667, 0.2149], ["N", 0.8333, 1.0, 0.2149], ["N", 0.6667, 0.1667, 0.2149], ["N", 0.8333, 0.5, 0.2149], ["N", 0.0, 0.8333, 0.2149], ["N", 1.0, 0.3333, 0.2149], ["H", 0.3333, 1.0, 0.2348], ["H", 0.1667, 0.1667, 0.2348], ["H", 0.3333, 0.5, 0.2348], ["H", 0.5, 0.8333, 0.2348], ["H", 0.6667, 0.6667, 0.2348], ["H", 0.6667, 0.1667, 0.2348], ["H", 0.8333, 0.5, 0.2348], ["H", 0.0, 0.8333, 0.2348], ["H", 1.0, 0.3333, 0.2348], ["Al", 0.682, 0.0165, 0.6023], ["O", 0.8288, 0.166, 0.8256], ["Zn", 0.3342, 0.3382, 0.6014], ["Zn", 0.7656, 0.4875, 0.7012], ["O", 0.3208, 0.1844, 0.9627], ["Al", 0.6637, 0.9956, 0.9015], ["Zn", 0.5194, 0.1782, 0.6009], ["O", 0.6356, 0.1243, 0.6249], ["Zn", 0.8216, 0.8369, 0.6021], ["O", 0.7214, 0.4737, 0.7388], ["O", 0.6668, 0.8307, 0.964], ["Zn", 0.2322, 0.649, 0.8445], ["O", 0.4148, 0.4572, 0.7669], ["O", 0.6545, 0.8475, 0.5844], ["Al", 0.817, 0.0358, 0.8487], ["O", 0.4201, 0.5929, 0.8191], ["Zn", 0.2993, 0.9429, 0.6932], ["Zn", 0.992, 0.1689, 0.6006], ["O", 0.325, 0.6507, 0.5828], ["O", 0.6083, 0.993, 0.6799], ["O", 0.9975, 0.0011, 0.9639], ["Zn", 0.3254, 0.1737, 0.6497], ["O", 0.977, 0.8452, 0.6379], ["O", 0.8977, 0.4662, 0.8137], ["Zn", 0.8461, 0.9208, 0.801], ["O", 0.5027, 0.4994, 0.5827], ["O", 0.675, 0.347, 0.5829], ["Zn", 0.1545, 0.9995, 0.9469], ["O", 0.4576, 0.776, 0.7579], ["O", 0.437, 0.6551, 0.6896], ["Al", 0.6633, 0.1585, 0.9511], ["O", 0.8284, 0.4397, 0.6326], ["Zn", 0.8067, 0.7158, 0.6556], ["Al", 0.3473, 0.3479, 0.9535], ["O", 0.3319, 0.4092, 0.9223], ["Zn", 0.3561, 0.7013, 0.8992], ["Zn", 0.1121, 0.925, 0.7799], ["O", 0.2774, 0.302, 0.6698], ["O", 0.682, 0.657, 0.6235], ["O", 0.9853, 0.0879, 0.8598], ["O", 0.4001, 0.7311, 0.8637], ["O", 0.2847, 0.0996, 0.7045], ["Zn", 0.0893, 0.4648, 0.7596], ["Zn", 0.3979, 0.465, 0.6883], ["Zn", 0.3309, 0.8146, 0.6007], ["Zn", 0.1624, 0.4837, 0.597], ["Zn", 0.0526, 0.6297, 0.8002], ["O", 0.2933, 0.0956, 0.8473], ["Zn", 0.7363, 0.3256, 0.7529], ["O", 0.7268, 0.8767, 0.8307], ["O", 0.8112, 0.1512, 0.9632], ["O", 0.3009, 0.1076, 0.7726], ["Zn", 0.9716, 0.3623, 0.8304], ["O", 0.1643, 0.753, 0.8283], ["Zn", 0.3928, 0.6027, 0.7827], ["Zn", 0.9145, 0.3467, 0.9115], ["Zn", 0.3626, 0.2947, 0.7907], ["O", 0.8187, 0.8503, 0.6852], ["Zn", 0.5388, 0.487, 0.6441], ["O", 0.335, 0.6792, 0.9651], ["O", 0.6652, 0.1443, 0.9162], ["O", 0.1726, 0.1388, 0.6251], ["O", 0.0008, 0.5066, 0.9617], ["Zn", 0.6983, 0.3655, 0.8148], ["O", 0.3796, 0.5041, 0.6298], ["Zn", 0.3258, 0.8021, 0.7817], ["O", 0.0356, 0.3469, 0.6227], ["O", 0.5106, 0.9936, 0.5839], ["Zn", 0.6377, 0.1122, 0.7089], ["Al", 0.1789, 0.4215, 0.9312], ["Zn", 0.0767, 0.7411, 0.733], ["O", 0.6185, 0.2509, 0.8509], ["Zn", 0.011, 0.6731, 0.5969], ["Zn", 0.541, 0.7508, 0.8401], ["O", 0.445, 0.9707, 0.807], ["O", 0.2126, 0.2833, 0.8123], ["O", 0.8161, 0.6412, 0.9628], ["O", 0.9115, 0.3045, 0.7574], ["Zn", 0.0042, 0.1008, 0.8987], ["Zn", 0.9307, 0.1496, 0.742], ["O", 0.8513, 0.68, 0.5825], ["O", 0.6775, 0.0248, 0.8673], ["O", 0.0249, 0.9532, 0.808], ["Zn", 0.3487, 0.6425, 0.6528], ["Zn", 0.3846, 0.3801, 0.8911], ["O", 0.1387, 0.7712, 0.7707], ["O", 0.6755, 0.3135, 0.9633], ["Zn", 0.1317, 0.3264, 0.6525], ["O", 0.2033, 0.5825, 0.7862], ["O", 0.2529, 0.7817, 0.7117], ["Zn", 0.8713, 0.839, 0.7213], ["O", 0.659, 0.5593, 0.6765], ["Zn", 0.6691, 0.2922, 0.651], ["Zn", 0.8263, 0.4881, 0.9464], ["Zn", 0.5019, 0.6645, 0.6041], ["Zn", 0.6042, 0.0848, 0.835], ["O", 0.0351, 0.8943, 0.7397], ["O", 0.0406, 0.2884, 0.9132], ["O", 0.1702, 0.8434, 0.9615], ["O", 0.4452, 0.8015, 0.6294], ["O", 0.9673, 0.6035, 0.7062], ["O", 0.2044, 0.5089, 0.728], ["Zn", 0.2872, 0.9438, 0.8289], ["O", 0.4994, 0.4886, 0.9659], ["Zn", 0.1171, 0.1105, 0.8321], ["O", 0.5175, 0.8484, 0.914], ["Zn", 0.1684, 0.0197, 0.5962], ["Al", 0.4599, 0.2703, 0.8482], ["O", 0.7655, 0.04, 0.7219], ["Zn", 0.6465, 0.2793, 0.8917], ["O", 0.5066, 0.2998, 0.6332], ["Zn", 0.1444, 0.1658, 0.695], ["O", 0.9931, 0.9976, 0.5819], ["Zn", 0.6293, 0.7097, 0.695], ["Zn", 0.4896, 0.2524, 0.7128], ["Zn", 0.4956, 0.8351, 0.951], ["O", 0.1687, 0.3199, 0.5813], ["Zn", 0.4778, 0.1067, 0.7753], ["Zn", 0.3708, 0.7046, 0.7233], ["O", 0.3241, 0.9889, 0.6559], ["Zn", 0.9816, 0.0224, 0.644], ["O", 0.8085, 0.0067, 0.7726], ["O", 0.8097, 0.4305, 0.9092], ["Zn", 0.1152, 0.566, 0.6995], ["O", 0.6764, 0.7278, 0.7333], ["O", 0.196, 0.3601, 0.9631], ["Zn", 0.2694, 0.0868, 0.8856], ["O", 0.8142, 0.993, 0.9113], ["O", 0.1334, 0.6875, 0.6256], ["O", 0.1189, 0.1983, 0.7322], ["Zn", 0.6566, 0.8862, 0.7481], ["Zn", 0.0145, 0.5024, 0.6432], ["Zn", 0.8437, 0.0035, 0.9482], ["O", 0.8238, 0.0052, 0.6212], ["O", 0.0006, 0.5004, 0.5815], ["Zn", 0.7944, 0.0189, 0.6833], ["Zn", 0.6611, 0.6608, 0.9559], ["Zn", 0.1696, 0.6764, 0.9496], ["O", 0.3855, 0.3871, 0.8554], ["O", 0.668, 0.2283, 0.7865], ["O", 0.8174, 0.1655, 0.5827], ["Zn", 0.8389, 0.3397, 0.6014], ["O", 0.3519, 0.175, 0.5832], ["O", 0.158, 0.5145, 0.6667], ["O", 0.1406, 0.0485, 0.9106], ["O", 0.4414, 0.3963, 0.7185], ["Zn", 0.586, 0.5277, 0.745], ["Al", 0.2915, 0.4308, 0.8327], ["Zn", 0.5072, 0.9735, 0.6493], ["O", 0.5084, 0.3274, 0.8151], ["Zn", 0.2796, 0.385, 0.7382], ["Zn", 0.1471, 0.8454, 0.643], ["O", 0.1507, 0.4505, 0.8449], ["O", 0.1828, 0.8541, 0.5833], ["O", 0.518, 0.0109, 0.9645], ["O", 0.9913, 0.1415, 0.6727], ["Zn", 0.8034, 0.1672, 0.7877], ["O", 0.1983, 0.5799, 0.9187], ["Zn", 0.2085, 0.0817, 0.7394], ["O", 0.6521, 0.2881, 0.6888], ["O", 0.5502, 0.1533, 0.7374], ["O", 0.4591, 0.2538, 0.8864], ["Zn", 0.6811, 0.5162, 0.5983]]}, "structure_after_r2scan": {"lattice_angstrom": [[9.567, 5.524, 0.0], [-9.567, 5.524, 0.0], [0.0, 0.0, 51.317]], "sites_fractional": [["Ga", 0.0, 0.4988, 0.5459], ["Ga", 0.1713, 0.837, 0.5467], ["Ga", 0.9989, 0.9989, 0.5463], ["Ga", 0.1683, 0.3291, 0.5456], ["Ga", 0.3323, 0.6627, 0.5469], ["Ga", 0.3387, 0.1688, 0.5469], ["Ga", 0.5007, 0.5001, 0.5468], ["Ga", 0.664, 0.8341, 0.5481], ["Ga", 0.5011, 0.9975, 0.548], ["Ga", 0.6679, 0.3347, 0.5469], ["Ga", 0.8378, 0.6697, 0.5463], ["Ga", 0.8316, 0.1664, 0.5466], ["N", 0.1676, 0.6677, 0.5346], ["N", 0.338, 0.0017, 0.5346], ["N", 0.1689, 0.1631, 0.534], ["N", 0.3338, 0.4983, 0.5339], ["N", 0.4981, 0.8308, 0.5346], ["N", 0.5026, 0.3351, 0.5341], ["N", 0.6689, 0.6697, 0.5352], ["N", 0.8313, 0.9993, 0.5346], ["N", 0.6653, 0.1664, 0.5346], ["N", 0.834, 0.5008, 0.5341], ["N", 0.0038, 0.8347, 0.534], ["N", 0.0003, 0.3312, 0.5343], ["Ga", 0.1671, 0.6672, 0.4963], ["Ga", 0.3344, 0.0004, 0.4965], ["Ga", 0.1672, 0.166, 0.4961], ["Ga", 0.3337, 0.5001, 0.4961], ["Ga", 0.4999, 0.8333, 0.4965], ["Ga", 0.5003, 0.3336, 0.4962], ["Ga", 0.6669, 0.6675, 0.4967], ["Ga", 0.8327, 0.9996, 0.4964], ["Ga", 0.666, 0.1665, 0.4965], ["Ga", 0.8331, 0.5, 0.4961], ["Ga", 0.0007, 0.8336, 0.4961], ["Ga", 0.9999, 0.3328, 0.4961], ["N", 0.0, 0.5, 0.4837], ["N", 0.1667, 0.8333, 0.4837], ["N", 0.0, 0.0, 0.4837], ["N", 0.1667, 0.3333, 0.4837], ["N", 0.3333, 0.6667, 0.4837], ["N", 0.3333, 0.1667, 0.4837], ["N", 0.5, 0.5, 0.4837], ["N", 0.6667, 0.8333, 0.4837], ["N", 0.5, 0.0, 0.4837], ["N", 0.6667, 0.3333, 0.4837], ["N", 0.8333, 0.6667, 0.4837], ["N", 0.8333, 0.1667, 0.4837], ["Ga", 0.0, 0.5, 0.4455], ["Ga", 0.1667, 0.8333, 0.4455], ["Ga", 0.0, 0.0, 0.4455], ["Ga", 0.1667, 0.3333, 0.4455], ["Ga", 0.3333, 0.6667, 0.4455], ["Ga", 0.3333, 0.1667, 0.4455], ["Ga", 0.5, 0.5, 0.4455], ["Ga", 0.6667, 0.8333, 0.4455], ["Ga", 0.5, 0.0, 0.4455], ["Ga", 0.6667, 0.3333, 0.4455], ["Ga", 0.8333, 0.6667, 0.4455], ["Ga", 0.8333, 0.1667, 0.4455], ["N", 0.1667, 0.6667, 0.4331], ["N", 0.3333, 1.0, 0.4331], ["N", 0.1667, 0.1667, 0.4331], ["N", 0.3333, 0.5, 0.4331], ["N", 0.5, 0.8333, 0.4331], ["N", 0.5, 0.3333, 0.4331], ["N", 0.6667, 0.6667, 0.4331], ["N", 0.8333, 1.0, 0.4331], ["N", 0.6667, 0.1667, 0.4331], ["N", 0.8333, 0.5, 0.4331], ["N", 0.0, 0.8333, 0.4331], ["N", 1.0, 0.3333, 0.4331], ["Ga", 0.1667, 0.6667, 0.3949], ["Ga", 0.3333, 1.0, 0.3949], ["Ga", 0.1667, 0.1667, 0.3949], ["Ga", 0.3333, 0.5, 0.3949], ["Ga", 0.5, 0.8333, 0.3949], ["Ga", 0.5, 0.3333, 0.3949], ["Ga", 0.6667, 0.6667, 0.3949], ["Ga", 0.8333, 1.0, 0.3949], ["Ga", 0.6667, 0.1667, 0.3949], ["Ga", 0.8333, 0.5, 0.3949], ["Ga", 0.0, 0.8333, 0.3949], ["Ga", 1.0, 0.3333, 0.3949], ["N", 0.0, 0.5, 0.3824], ["N", 0.1667, 0.8333, 0.3824], ["N", 0.0, 0.0, 0.3824], ["N", 0.1667, 0.3333, 0.3824], ["N", 0.3333, 0.6667, 0.3824], ["N", 0.3333, 0.1667, 0.3824], ["N", 0.5, 0.5, 0.3824], ["N", 0.6667, 0.8333, 0.3824], ["N", 0.5, 0.0, 0.3824], ["N", 0.6667, 0.3333, 0.3824], ["N", 0.8333, 0.6667, 0.3824], ["N", 0.8333, 0.1667, 0.3824], ["Ga", 0.0, 0.5, 0.3443], ["Ga", 0.1667, 0.8333, 0.3443], ["Ga", 0.0, 0.0, 0.3443], ["Ga", 0.1667, 0.3333, 0.3443], ["Ga", 0.3333, 0.6667, 0.3443], ["Ga", 0.3333, 0.1667, 0.3443], ["Ga", 0.5, 0.5, 0.3443], ["Ga", 0.6667, 0.8333, 0.3443], ["Ga", 0.5, 0.0, 0.3443], ["Ga", 0.6667, 0.3333, 0.3443], ["Ga", 0.8333, 0.6667, 0.3443], ["Ga", 0.8333, 0.1667, 0.3443], ["N", 0.1667, 0.6667, 0.3318], ["N", 0.3333, 1.0, 0.3318], ["N", 0.1667, 0.1667, 0.3318], ["N", 0.3333, 0.5, 0.3318], ["N", 0.5, 0.8333, 0.3318], ["N", 0.5, 0.3333, 0.3318], ["N", 0.6667, 0.6667, 0.3318], ["N", 0.8333, 1.0, 0.3318], ["N", 0.6667, 0.1667, 0.3318], ["N", 0.8333, 0.5, 0.3318], ["N", 0.0, 0.8333, 0.3318], ["N", 1.0, 0.3333, 0.3318], ["H", 0.3333, 1.0, 0.312], ["H", 0.1667, 0.1667, 0.312], ["H", 0.3333, 0.5, 0.312], ["H", 0.5, 0.8333, 0.312], ["H", 0.6667, 0.6667, 0.312], ["H", 0.6667, 0.1667, 0.312], ["H", 0.8333, 0.5, 0.312], ["H", 0.0, 0.8333, 0.312], ["H", 1.0, 0.3333, 0.312], ["Ga", 0.9983, 0.4995, 0.9982], ["Ga", 0.1659, 0.8341, 0.9981], ["Ga", 0.9992, 0.0004, 0.9998], ["Ga", 0.1646, 0.3354, 0.9997], ["Ga", 0.332, 0.6667, 0.0007], ["Ga", 0.3316, 0.1671, 0.9992], ["Ga", 0.499, 0.4986, 0.0023], ["Ga", 0.6663, 0.8358, 0.0013], ["Ga", 0.4987, 0.0013, 0.0007], ["Ga", 0.6658, 0.3317, 0.9996], ["Ga", 0.836, 0.6654, 0.9991], ["Ga", 0.8311, 0.1663, 0.9998], ["N", 0.1636, 0.6668, 0.012], ["N", 0.3311, 0.001, 0.0118], ["N", 0.166, 0.1691, 0.0122], ["N", 0.332, 0.4999, 0.0131], ["N", 0.4995, 0.8347, 0.013], ["N", 0.4996, 0.3309, 0.0126], ["N", 0.6682, 0.6676, 0.0123], ["N", 0.8333, 0.0015, 0.0127], ["N", 0.6662, 0.167, 0.0131], ["N", 0.8324, 0.4984, 0.0121], ["N", 0.9996, 0.8329, 0.0119], ["N", 0.9985, 0.3336, 0.0116], ["Ga", 0.1656, 0.6669, 0.05], ["Ga", 0.3325, 0.9999, 0.0501], ["Ga", 0.1667, 0.1672, 0.0502], ["Ga", 0.3326, 0.4999, 0.0508], ["Ga", 0.4998, 0.8336, 0.0508], ["Ga", 0.5, 0.3321, 0.0506], ["Ga", 0.6677, 0.6671, 0.0506], ["Ga", 0.8338, 0.0007, 0.0506], ["Ga", 0.6668, 0.1669, 0.0507], ["Ga", 0.8335, 0.4998, 0.0501], ["Ga", 0.0002, 0.8331, 0.05], ["Ga", 0.9999, 0.3338, 0.05], ["N", 0.0, 0.5, 0.0631], ["N", 0.1667, 0.8333, 0.0631], ["N", 0.0, 0.0, 0.0631], ["N", 0.1667, 0.3333, 0.0631], ["N", 0.3333, 0.6667, 0.0631], ["N", 0.3333, 0.1667, 0.0631], ["N", 0.5, 0.5, 0.0631], ["N", 0.6667, 0.8333, 0.0631], ["N", 0.5, 0.0, 0.0631], ["N", 0.6667, 0.3333, 0.0631], ["N", 0.8333, 0.6667, 0.0631], ["N", 0.8333, 0.1667, 0.0631], ["Ga", 0.0, 0.5, 0.1012], ["Ga", 0.1667, 0.8333, 0.1012], ["Ga", 0.0, 0.0, 0.1012], ["Ga", 0.1667, 0.3333, 0.1012], ["Ga", 0.3333, 0.6667, 0.1012], ["Ga", 0.3333, 0.1667, 0.1012], ["Ga", 0.5, 0.5, 0.1012], ["Ga", 0.6667, 0.8333, 0.1012], ["Ga", 0.5, 0.0, 0.1012], ["Ga", 0.6667, 0.3333, 0.1012], ["Ga", 0.8333, 0.6667, 0.1012], ["Ga", 0.8333, 0.1667, 0.1012], ["N", 0.1667, 0.6667, 0.1137], ["N", 0.3333, 1.0, 0.1137], ["N", 0.1667, 0.1667, 0.1137], ["N", 0.3333, 0.5, 0.1137], ["N", 0.5, 0.8333, 0.1137], ["N", 0.5, 0.3333, 0.1137], ["N", 0.6667, 0.6667, 0.1137], ["N", 0.8333, 1.0, 0.1137], ["N", 0.6667, 0.1667, 0.1137], ["N", 0.8333, 0.5, 0.1137], ["N", 0.0, 0.8333, 0.1137], ["N", 1.0, 0.3333, 0.1137], ["Ga", 0.1667, 0.6667, 0.1518], ["Ga", 0.3333, 1.0, 0.1518], ["Ga", 0.1667, 0.1667, 0.1518], ["Ga", 0.3333, 0.5, 0.1518], ["Ga", 0.5, 0.8333, 0.1518], ["Ga", 0.5, 0.3333, 0.1518], ["Ga", 0.6667, 0.6667, 0.1518], ["Ga", 0.8333, 1.0, 0.1518], ["Ga", 0.6667, 0.1667, 0.1518], ["Ga", 0.8333, 0.5, 0.1518], ["Ga", 0.0, 0.8333, 0.1518], ["Ga", 1.0, 0.3333, 0.1518], ["N", 0.0, 0.5, 0.1643], ["N", 0.1667, 0.8333, 0.1643], ["N", 0.0, 0.0, 0.1643], ["N", 0.1667, 0.3333, 0.1643], ["N", 0.3333, 0.6667, 0.1643], ["N", 0.3333, 0.1667, 0.1643], ["N", 0.5, 0.5, 0.1643], ["N", 0.6667, 0.8333, 0.1643], ["N", 0.5, 0.0, 0.1643], ["N", 0.6667, 0.3333, 0.1643], ["N", 0.8333, 0.6667, 0.1643], ["N", 0.8333, 0.1667, 0.1643], ["Ga", 0.0, 0.5, 0.2024], ["Ga", 0.1667, 0.8333, 0.2024], ["Ga", 0.0, 0.0, 0.2024], ["Ga", 0.1667, 0.3333, 0.2024], ["Ga", 0.3333, 0.6667, 0.2024], ["Ga", 0.3333, 0.1667, 0.2024], ["Ga", 0.5, 0.5, 0.2024], ["Ga", 0.6667, 0.8333, 0.2024], ["Ga", 0.5, 0.0, 0.2024], ["Ga", 0.6667, 0.3333, 0.2024], ["Ga", 0.8333, 0.6667, 0.2024], ["Ga", 0.8333, 0.1667, 0.2024], ["N", 0.1667, 0.6667, 0.2149], ["N", 0.3333, 1.0, 0.2149], ["N", 0.1667, 0.1667, 0.2149], ["N", 0.3333, 0.5, 0.2149], ["N", 0.5, 0.8333, 0.2149], ["N", 0.5, 0.3333, 0.2149], ["N", 0.6667, 0.6667, 0.2149], ["N", 0.8333, 1.0, 0.2149], ["N", 0.6667, 0.1667, 0.2149], ["N", 0.8333, 0.5, 0.2149], ["N", 0.0, 0.8333, 0.2149], ["N", 1.0, 0.3333, 0.2149], ["H", 0.3333, 1.0, 0.2348], ["H", 0.1667, 0.1667, 0.2348], ["H", 0.3333, 0.5, 0.2348], ["H", 0.5, 0.8333, 0.2348], ["H", 0.6667, 0.6667, 0.2348], ["H", 0.6667, 0.1667, 0.2348], ["H", 0.8333, 0.5, 0.2348], ["H", 0.0, 0.8333, 0.2348], ["H", 1.0, 0.3333, 0.2348], ["Al", 0.6834, 0.013, 0.6026], ["O", 0.8237, 0.154, 0.8264], ["Zn", 0.3338, 0.3349, 0.6011], ["Zn", 0.7593, 0.4712, 0.7031], ["O", 0.3183, 0.1839, 0.963], ["Al", 0.6603, 0.9909, 0.902], ["Zn", 0.5184, 0.1723, 0.6017], ["O", 0.6338, 0.1131, 0.626], ["Zn", 0.8206, 0.8321, 0.6026], ["O", 0.7169, 0.4599, 0.7406], ["O", 0.664, 0.8302, 0.9644], ["Zn", 0.2318, 0.6368, 0.844], ["O", 0.4079, 0.4429, 0.7677], ["O", 0.6541, 0.8447, 0.5847], ["Al", 0.8124, 0.025, 0.8496], ["O", 0.4145, 0.5818, 0.8199], ["Zn", 0.2931, 0.9267, 0.6936], ["Zn", 0.9919, 0.1646, 0.601], ["O", 0.3237, 0.6467, 0.5832], ["O", 0.6067, 0.9778, 0.6808], ["O", 0.9953, 0.0009, 0.9643], ["Zn", 0.3236, 0.163, 0.6504], ["O", 0.9699, 0.8335, 0.6399], ["O", 0.8907, 0.4531, 0.8147], ["Zn", 0.8448, 0.9088, 0.8023], ["O", 0.5031, 0.4982, 0.5827], ["O", 0.6733, 0.3428, 0.5834], ["Zn", 0.1521, 0.9983, 0.9475], ["O", 0.4507, 0.762, 0.7591], ["O", 0.4288, 0.6366, 0.6909], ["Al", 0.6622, 0.1581, 0.9517], ["O", 0.8262, 0.4276, 0.6337], ["Zn", 0.796, 0.7069, 0.657], ["Al", 0.3439, 0.3467, 0.9535], ["O", 0.3263, 0.4061, 0.9223], ["Zn", 0.3522, 0.6947, 0.8994], ["Zn", 0.1041, 0.9084, 0.7805], ["O", 0.2797, 0.2931, 0.6707], ["O", 0.679, 0.6498, 0.6241], ["O", 0.9808, 0.0788, 0.8606], ["O", 0.3972, 0.722, 0.864], ["O", 0.2785, 0.0833, 0.7053], ["Zn", 0.0819, 0.4513, 0.7617], ["Zn", 0.4223, 0.4539, 0.6881], ["Zn", 0.3279, 0.8073, 0.6019], ["Zn", 0.1614, 0.4783, 0.5975], ["Zn", 0.0447, 0.617, 0.8015], ["O", 0.2878, 0.0845, 0.8483], ["Zn", 0.7301, 0.3095, 0.7543], ["O", 0.725, 0.8644, 0.832], ["O", 0.8093, 0.1504, 0.9638], ["O", 0.2944, 0.0918, 0.7734], ["Zn", 0.9665, 0.3495, 0.8311], ["O", 0.1592, 0.7409, 0.8292], ["Zn", 0.3879, 0.5891, 0.7833], ["Zn", 0.9006, 0.3339, 0.9129], ["Zn", 0.3558, 0.2791, 0.791], ["O", 0.8133, 0.8378, 0.687], ["Zn", 0.5367, 0.4747, 0.6428], ["O", 0.3326, 0.6791, 0.9654], ["O", 0.6693, 0.1438, 0.9168], ["O", 0.1695, 0.1253, 0.6261], ["O", 0.9985, 0.5051, 0.9621], ["Zn", 0.6918, 0.3529, 0.8157], ["O", 0.3757, 0.4925, 0.6296], ["Zn", 0.3178, 0.7855, 0.7835], ["O", 0.0386, 0.3394, 0.6234], ["O", 0.5093, 0.9903, 0.5845], ["Zn", 0.6314, 0.095, 0.7099], ["Al", 0.1727, 0.4181, 0.9314], ["Zn", 0.0708, 0.7257, 0.7342], ["O", 0.612, 0.2408, 0.8519], ["Zn", 0.0109, 0.6696, 0.5972], ["Zn", 0.5382, 0.7405, 0.8409], ["O", 0.4368, 0.9562, 0.8079], ["O", 0.2064, 0.2702, 0.8126], ["O", 0.8136, 0.6409, 0.963], ["O", 0.9054, 0.2894, 0.759], ["Zn", 0.0001, 0.0969, 0.8996], ["Zn", 0.9271, 0.1356, 0.7433], ["O", 0.8513, 0.6779, 0.5828], ["O", 0.6724, 0.0159, 0.8678], ["O", 0.0227, 0.9385, 0.8095], ["Zn", 0.3461, 0.6276, 0.6544], ["Zn", 0.3775, 0.3725, 0.8913], ["O", 0.1305, 0.7538, 0.7718], ["O", 0.6743, 0.3129, 0.9636], ["Zn", 0.1352, 0.3197, 0.6534], ["O", 0.1976, 0.5681, 0.7883], ["O", 0.2462, 0.7671, 0.7127], ["Zn", 0.8647, 0.8236, 0.7231], ["O", 0.6424, 0.5453, 0.6775], ["Zn", 0.6675, 0.279, 0.6521], ["Zn", 0.8246, 0.4883, 0.9467], ["Zn", 0.4989, 0.6604, 0.6048], ["Zn", 0.5998, 0.0756, 0.8359], ["O", 0.0294, 0.8799, 0.7412], ["O", 0.0329, 0.2832, 0.914], ["O", 0.1681, 0.8423, 0.9619], ["O", 0.4397, 0.7863, 0.6305], ["O", 0.9602, 0.5876, 0.7075], ["O", 0.1955, 0.4957, 0.73], ["Zn", 0.2779, 0.9322, 0.8296], ["O", 0.4964, 0.4876, 0.9659], ["Zn", 0.112, 0.0995, 0.8331], ["O", 0.5107, 0.8472, 0.9143], ["Zn", 0.1688, 0.0154, 0.5963], ["Al", 0.4537, 0.2587, 0.8489], ["O", 0.7608, 0.0263, 0.7232], ["Zn", 0.6409, 0.2767, 0.8925], ["O", 0.5052, 0.2866, 0.6339], ["Zn", 0.1458, 0.1581, 0.6958], ["O", 0.9928, 0.9946, 0.5822], ["Zn", 0.6223, 0.7112, 0.6965], ["Zn", 0.4819, 0.2326, 0.7138], ["Zn", 0.4926, 0.8349, 0.9513], ["O", 0.1683, 0.3163, 0.5814], ["Zn", 0.4712, 0.0911, 0.7765], ["Zn", 0.3627, 0.6885, 0.7246], ["O", 0.3214, 0.977, 0.6567], ["Zn", 0.981, 0.0151, 0.6443], ["O", 0.8042, 0.9919, 0.7739], ["O", 0.8037, 0.4267, 0.9097], ["Zn", 0.1093, 0.5513, 0.7005], ["O", 0.6699, 0.714, 0.7347], ["O", 0.1933, 0.3592, 0.9633], ["Zn", 0.2637, 0.0792, 0.8863], ["O", 0.8091, 0.9859, 0.9118], ["O", 0.1305, 0.6807, 0.6261], ["O", 0.1147, 0.1852, 0.7331], ["Zn", 0.6502, 0.8725, 0.7497], ["Zn", 0.0141, 0.494, 0.6435], ["Zn", 0.8407, 0.0023, 0.9488], ["O", 0.8233, 0.999, 0.6217], ["O", 0.9994, 0.496, 0.582], ["Zn", 0.7968, 0.0123, 0.6846], ["Zn", 0.6581, 0.6601, 0.9562], ["Zn", 0.1669, 0.6753, 0.9497], ["O", 0.3794, 0.3751, 0.8557], ["O", 0.6606, 0.2124, 0.7881], ["O", 0.8172, 0.1622, 0.5831], ["Zn", 0.8373, 0.336, 0.6017], ["O", 0.3512, 0.1734, 0.5834], ["O", 0.1533, 0.5032, 0.6676], ["O", 0.1362, 0.0445, 0.9113], ["O", 0.4353, 0.3769, 0.7202], ["Zn", 0.5794, 0.5126, 0.746], ["Al", 0.2855, 0.4179, 0.833], ["Zn", 0.5061, 0.9603, 0.65], ["O", 0.5019, 0.3148, 0.8158], ["Zn", 0.2749, 0.3744, 0.7382], ["Zn", 0.1415, 0.837, 0.6438], ["O", 0.1458, 0.4375, 0.8455], ["O", 0.1821, 0.8498, 0.5836], ["O", 0.5164, 0.0113, 0.9648], ["O", 0.9913, 0.1319, 0.6736], ["Zn", 0.7958, 0.1508, 0.7885], ["O", 0.1938, 0.577, 0.9191], ["Zn", 0.2031, 0.0683, 0.7401], ["O", 0.6475, 0.2741, 0.69], ["O", 0.546, 0.1376, 0.7385], ["O", 0.4526, 0.2456, 0.8872], ["Zn", 0.6805, 0.5141, 0.5977]]}, "definitions": "The barrier for holes is the channel's valence edge less the insulator's, and that for electrons is the insulator's conduction edge less the channel's. By our own rule, the glass's valence edge passes over one filled level for every 20 anions, which in oxides usually puts it 0.2 to 0.7 eV under the highest, and with nitrogen can put it further. Its conduction edge passes over up to as many empty levels that are spread over fewer than ten atoms.", "run_times": ["r²SCAN and HSE06 on the channel's crystal (4 atoms): 11 s on 16 vCPUs (Intel Xeon).", "melt, quench and vibrations of the glass with PET-MAD, 6 runs (131 atoms): 2,830 to 7,394 s each on 4 vCPUs (AMD EPYC).", "r²SCAN relaxation of the glass in the DFT code, 6 runs (131 atoms): 247 to 919 s each on 16 vCPUs (AMD EPYC).", "levels of the glass in the DFT code, once with HSE06 and twice with dielectric-dependent PBE0, 6 runs (131 atoms): 426 to 666 s each on 16 vCPUs (AMD EPYC).", "melt and quench of the insulator on the channel with PET-MAD, 10 runs (331 atoms): 1,377 to 3,104 s each on 16 vCPUs (AMD EPYC).", "r²SCAN relaxation of the stack in the DFT code, 10 runs (421 atoms): 459 to 1,028 s each on 16 vCPUs (AMD EPYC, Intel Xeon)."]}